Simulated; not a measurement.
{"formula": "La2Zr2O7", "space_group": "C2/m", "property": "point defect", "of": {"defect": "interstitial H"}, "method": {"name": "r²SCAN supercell at one k-point, searched from several starting structures in PBEsol, corrected for its size, and set against HSE06's band edges", "program": "VASP 6.6.1, with our DFT code for the band edges and the permittivity, and pydefect 0.10.1 for the correction", "known_error": "Hydrogen's levels were 0.07 eV from measured ones on average in eight semiconductors, though in wide gaps it came out deep where a shallow state is also seen; formation energies were 0.5 eV off for Schottky and Frenkel pairs, nearly all in halides, and a like calculation of neutral oxygen vacancies was 0.8 eV off."}, "notes": ["Charges from +1 to −1 were calculated, in a supercell of 55 atoms whose images lie 9.9 Å apart. There, at one mean-value k-point, away from Γ, VASP relaxed eleven defect structures with PBEsol, and then, with r²SCAN, the best at each charge that the defect held. A relaxation stops, often at its first step in the second functional, once it is predicted to gain under 4 meV more in the first or 8 meV in the second, and that gain is counted. One that runs out of steps may have up to 50 meV left. The size correction (after Kumagai and Oba) uses a static permittivity of 10.1 to 15.3 by axis.", "Only its likeliest places were calculated, so a lower one may have been missed. Only the nearest neighbours are listed, so longer bonds may be left out. HSE06 often makes so wide a gap too narrow, by a few tenths of an eV or, in the widest, by over 2 eV, so levels may lie further from one edge or both than is given, and one just inside the true gap may be missed. The edges' error also passes into the formation energies of charged states, and of those with a shallow or localised carrier.", "The remaining notes are on the crystal's structure and ground state.", "The gap in r²SCAN is typically 20 to 30% too narrow, by our tests."], "caution": "Some of these results are doubtful; see the notes after them.", "structure": {"cell": {"a": 7.189, "b": 10.04, "c": 5.651, "beta": 100.51}, "sites": [["La", "4g", 0, 0.3072, 0], ["Zr", "4i", 0.2531, 0, 0.4023], ["O", "2c", 0, 0, 0.5], ["O", "4i", 0.4412, 0, 0.7195], ["O", "8j", 0.2327, 0.1642, 0.2057]], "relaxed_in": "r²SCAN", "starting_structure": "a calculated one from the Alexandria database"}, "values": {"host_band_gap_eV": 5.64, "stable_charges": [1, -1], "transition_levels": [{"charges": "+1/-1", "above_valence_band_eV": 3.83, "below_conduction_band_eV": 1.8}], "formation_energy_with_fermi_level_at_valence_band_top_eV": {"+1": -2.25, "-1": 5.42}, "formation_energy_with_fermi_level_in_mid_gap_eV": 0.57, "growth_for_these_energies": {"favours_the_defect": "most", "chemical_potentials_from_elements_at_0_K_eV": {"H": -0.71}, "in_equilibrium_with": ["H₂ gas at 1000 K and 1 bar"]}}, "ground_state": {"method": "r²SCAN", "program": "our DFT code", "energy_above_hull_meV_per_atom": 156, "magnetic_order": "none"}, "notes_on_the_results": {"notes": ["Aligned by the mean electrostatic potential, HSE06's valence-band top lies 0.69 eV below r²SCAN's, and its conduction-band bottom 0.34 eV above r²SCAN's, whose gap is 4.61 eV with the supercell's settings. Unless it is said below, a deep level stays put while those edges move, so its depth changes by that edge's shift.", "The level (+1/−1) takes more than one electron at once (negative U), and there the charge 0 lies 1.18 eV higher with its electron self-trapped (and its self-interaction taken out).", "At a charge of +1, it has 1 O at 0.98 Å. At a charge of −1, it has 1 Zr at 2.11 Å, 1 La at 2.44 Å and 2 O at 2.51 to 2.54 Å.", "Much of the conduction-band bottom lies on La, whose 4f levels r²SCAN misplaces, so the defect's levels are less sure than usual.", "These further numbers aren't settled. The distortion that traps the electron costs 1.18 eV, so that its light would peak at 3.84 eV.", "With the Fermi level at the valence-band top, the formation energy is 2.76 eV at a charge of 0. By these runs that charge is never stable.", "H₂ is taken as no richer than at 1000 K and 1 bar, and all else is at 0 K. Steam and hydrogen's other gaseous compounds are counted only as solids at 0 K, so in a crystal that hydrogen reduces easily the true formation energy is higher. With the Fermi level less than 2.25 eV above the valence-band top, or less than 0.22 eV below the conduction-band bottom, its energy is below zero, so it would form until it had pushed the Fermi level back.", "The remaining notes are on the crystal's structure and ground state.", "The crystal lies 156 meV per atom above another structure of this formula, a measured one (COD 2002248) in space group Fd-3m."]}, "run_times": {"this_property": ["Our DFT code, r²SCAN single point (11 atoms, 48 k-points): 8 s on 4 vCPUs (AMD EPYC).", "Our DFT code, HSE06 single point with band energies (11 atoms, 30 k-points, bands at 3 k-points): 62 s on 16 vCPUs (AMD EPYC).", "Our DFT code, r²SCAN single point with band energies (11 atoms, 80 k-points, bands at 4 k-points): 9 s on 4 vCPUs (AMD EPYC).", "Our DFT code, r²SCAN DFPT Γ-point phonons, permittivity and Born charges with their ground state (11 atoms, 48 k-points, further k-points of its own for the field's response): 24 s on 16 vCPUs (AMD EPYC).", "pydefect, finite-size charge corrections, 14 runs: 2 to 4 s each on 4 vCPUs, summing to 36 s.", "Its runs, timed or not, include those on the perfect crystal, and any on an element, but not those behind its hull of competing phases."]}}